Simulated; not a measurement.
{"formula": "Y2TiNbSi2", "space_group": "P-4m2", "property": "electric field gradients and quadrupole couplings", "method": {"name": "r²SCAN", "program": "dft", "known_error": "In our tests on 74 crystals, none a known magnet or with a U, 83 quadrupole couplings lay typically 10% from the measured ones, but small ones can be far off, and in four salts with nearly degenerate d orbitals Fe's Mössbauer splittings were mostly 1.6 to 3 times too large."}, "notes": ["The gradients are for atoms at rest. Vzz is the tensor's principal value of largest size. A coupling is the size of eQVzz/h, for the isotope's tabulated quadrupole moment Q (Stone, IAEA, INDC(NDS)-0833, 2021).", "The gradients are those of the magnetic state, whose order, uneven filling of the orbitals or slight distortion can give a site a gradient or an asymmetry that the structure's symmetry forbids. Where it makes a site's atoms differ, the largest is given. An NQR line leaves out the hyperfine field of that order, which would split it.", "The remaining notes are on the crystal's structure and ground state.", "r²SCAN can give a metal moments that are too large, or that the real one lacks, and can choose the wrong order."], "caution": "Some of these results are doubtful; see the notes after them.", "values": {"sites": {"Y": {"Vzz_1e21_V_per_m2": -3.31, "asymmetry": 0.03}, "Ti": {"Vzz_1e21_V_per_m2": 1.28, "asymmetry": 0.0, "isotope": "49Ti", "quadrupole_coupling_size_MHz": 7.66, "highest_NQR_line_MHz": 1.64}, "Nb": {"Vzz_1e21_V_per_m2": -3.07, "asymmetry": 0.0, "Vzz_axis": "along c", "isotope": "93Nb", "quadrupole_coupling_size_MHz": 23.8, "highest_NQR_line_MHz": 3.96}, "Si": {"Vzz_1e21_V_per_m2": 0.25, "asymmetry": 0.77}}}, "structure": {"cell": {"a": 4.004, "c": 7.738}, "sites": [["Y", "2g", 0, 0.5, 0.3481], ["Ti", "1a", 0, 0, 0], ["Nb", "1b", 0.5, 0.5, 0], ["Si", "2g", 0, 0.5, 0.764]], "relaxed_in": "r²SCAN", "starting_structure": "a calculated one from the Open Quantum Materials Database"}, "ground_state": {"method": "r²SCAN", "program": "dft", "energy_above_hull_meV_per_atom": 8, "magnetic_order": "antiferromagnetic"}, "notes_on_the_results": {"notes": ["By Löwdin's projections, Nb's d orbitals hold 4.48 electrons, and dxy + dx²−y² − (dxz + dyz)/2 − dz² is +0.19, with z along the axis of Vzz. These counts move charge from anions to cations, so they compare only between sites with like neighbours, and to about 0.03 electron. A positive imbalance makes Vzz more positive, but uneven p orbitals, which aren't counted, often outweigh it.", "At Y, Ti and Si, a coarser mesh of k-points may change the gradient by up to a quarter, or by 0.04 × 10²¹ V/m² where it is small."]}, "run_times": {"this_property": ["r²SCAN single point with electric field gradients, 2 runs (12 atoms, spin-polarised): 43 s (726 k-points) and 49 s (392 k-points) on 16 vCPUs (AMD EPYC).", "r²SCAN single point (12 atoms, 392 k-points, spin-polarised): 36 s on 16 vCPUs (AMD EPYC).", "Together these used 34 vCPU-minutes."]}}